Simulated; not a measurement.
{"formula": "Li3SbO4", "space_group": "P2/c", "property": "point defect", "of": {"defect": "C on O's site", "site": ["O", "4g", 0.2762, 0.3977, 0.5061]}, "method": {"name": "HSE06 supercell at one k-point, with the atoms held where r²SCAN left them after a search in PBEsol, and corrected for its size", "program": "VASP 6.6.1, with our DFT code for the band gap and the permittivities, and pydefect 0.10.1 for the correction"}, "notes": ["VASP then ran HSE06 on seven of the defect's structures and on the perfect cell, with the atoms held. Those are the states that were stable in r²SCAN or might become so, and the hybrid hasn't tested any other charge. The valence-band top is the perfect cell's highest level, moved by r²SCAN's step from its k-point to the true top, and the gap of 5.1 eV is HSE06's by our DFT code. These values leave out spin–orbit coupling, which hardly changes the ground state's gap.", "The remaining notes are on the crystal's structure and ground state.", "The gap in r²SCAN is typically 20 to 30% too narrow, by our tests."], "caution": "Some of these results are doubtful; see the notes after them.", "values": {"host_band_gap_eV": 5.15, "stable_charges": [4, 2, 0, -1, -2], "further_charges_may_be_stable": true, "transition_levels": [{"charges": "+4/+2", "above_valence_band_eV": 2.26, "below_conduction_band_eV": 2.89}, {"charges": "+2/0", "above_valence_band_eV": 2.77, "below_conduction_band_eV": 2.38}, {"charges": "0/-1", "above_valence_band_eV": 3.27, "below_conduction_band_eV": 1.87}, {"charges": "-1/-2", "above_valence_band_eV": 4.15, "below_conduction_band_eV": 1.0}]}, "structure": {"cell": {"a": 5.113, "b": 6.079, "c": 5.113, "beta": 108.54}, "sites": [["Li", "2e", 0, 0.0709, 0.25], ["Li", "2e", 0, 0.6469, 0.25], ["Li", "2f", 0.5, 0.8891, 0.25], ["Sb", "2f", 0.5, 0.3555, 0.25], ["O", "4g", 0.255, 0.1386, 0.0227], ["O", "4g", 0.2762, 0.3977, 0.5061]], "relaxed_in": "r²SCAN", "starting_structure": "a measured one from the Crystallography Open Database"}, "ground_state": {"method": "r²SCAN", "program": "our DFT code", "energy_above_hull_meV_per_atom": 0, "magnetic_order": "none"}, "notes_on_the_results": {"notes": ["Charges from +4 to −2 were calculated, in a supercell of 96 atoms whose images lie 9.9 Å apart. There, at one mean-value k-point, away from Γ, VASP relaxed 24 defect structures with PBEsol, and then, with r²SCAN, the best at each charge that the defect held. A relaxation stops, often at its first step in the second functional, once it is predicted to gain under 4 meV more in the first or 8 meV in the second, and that gain is counted. One that runs out of steps may have up to 50 meV left. The size correction (after Kumagai and Oba) uses a static permittivity of 11.6 to 14.1 by axis. Of two sites it is on the one that is lowest at a charge of −2, by 2.10 eV in PBEsol. Its other charges were started only there, and on another site its levels may differ.", "As the Fermi level rises through the gap, the defect's charge goes from +4 to +2, then 0, then −1, then −2. (+4/+2) lies 2.26 eV above the valence-band top and 2.89 eV below the conduction-band bottom. It takes more than one electron at once (negative U), and there the charge +3 lies 0.42 eV higher. (+2/0) lies 2.77 eV above the valence-band top and 2.38 eV below the conduction-band bottom. It takes more than one electron at once, but there the charge +1 lies 0.05 eV higher, so near that a negative U isn't shown. (0/−1) lies 3.27 eV above the valence-band top and 1.87 eV below the conduction-band bottom. (−1/−2) lies 4.15 eV above the valence-band top and 1.00 eV below the conduction-band bottom.", "Counting from the valence-band top, the study from r²SCAN's energies, in the same gap, has (+4/+2) at 2.24 eV; (+2/+1) at 2.67 eV; (+1/0) at 2.70 eV; (0/−1) at 3.05 eV; (−1/−2) at 4.25 eV.", "At a charge of −2, it has 2 Sb at 2.01 to 2.03 Å and 4 Li at 2.09 to 2.21 Å, where O had 2 Sb at 2.01 to 2.05 Å and 3 Li at 2.18 to 2.24 Å. At a charge of −1, with one unpaired electron and 68% of the atoms' spin on one C, it has 2 Sb at 2.08 Å and 4 Li at 2.14 to 2.31 Å, where O had 2 Sb at 2.01 to 2.05 Å and 3 Li at 2.18 to 2.24 Å. At a charge of 0, it has 1 O at 1.24 Å, 2 Sb at 2.14 to 2.17 Å and 2 Li at 2.39 to 2.43 Å, where O had 2 Sb at 2.01 to 2.05 Å and 3 Li at 2.18 to 2.24 Å (of which 1 Li is now 2.47 Å away), and one O atom has moved 1.8 Å towards the defect's site. At a charge of +2, it has 1 O at 1.24 Å, 2 Sb at 2.17 to 2.21 Å and 1 Li at 2.42 Å, where O had 2 Sb at 2.01 to 2.05 Å and 3 Li at 2.18 to 2.24 Å (of which 2 Li are now 2.45 Å away), and one O atom has moved 1.7 Å towards the defect's site. At a charge of +4, it has 2 O at 1.31 Å and 1 Li at 2.27 Å, where O had 2 Sb at 2.01 to 2.05 Å and 3 Li at 2.18 to 2.24 Å (of which 2 Li are now 2.49 to 3.58 Å away and 2 Sb are now 2.85 to 3.88 Å away), and lies 1.9 Å off the site, and one Li atom has moved 1.1 Å off its site.", "At a charge of +1, HSE06 leaves a force of 1.4 eV/Å, net of any in the perfect cell, on an atom of a localised state that misses being stable by 0.05 eV, so that state might gain up to some tenths of an eV by relaxing.", "No charge more positive than +4 was calculated, though it may reach one, so a level may be missing. Only the nearest neighbours are listed, so longer bonds may be left out.", "HSE06 often makes so wide a gap too narrow, by a few tenths of an eV or, in the widest, by over 2 eV, so levels may lie further from one edge or both than is given, and one just inside the true gap may be missed."], "on_the_method": {"known_error": "Only two deep acceptors' levels were checked, which were 0.06 and 0.13 eV deeper than measured."}}, "run_times": {"this_property": ["Our DFT code, r²SCAN single point (16 atoms, 60 k-points): 8 s on 4 vCPUs (Intel Xeon 6975P-C).", "Our DFT code, HSE06 single point with band energies (16 atoms, 45 k-points, bands at 2 k-points): 59 s on 16 vCPUs (Intel Xeon).", "Our DFT code, r²SCAN single point with band energies (16 atoms, 126 k-points, bands at 4 k-points): 13 s on 4 vCPUs (Intel Xeon 6975P-C).", "Our DFT code, r²SCAN DFPT Γ-point phonons, permittivity and Born charges with their ground state (16 atoms, 60 k-points, further k-points of its own for the field's response): 26 s on 16 vCPUs (AMD EPYC).", "pydefect, finite-size charge corrections, 32 runs: 2 to 3 s each on 4 vCPUs (AMD EPYC), summing to 71 s.", "Its runs, timed or not, include those on the perfect crystal, and the semilocal search for the defect's structures."]}}